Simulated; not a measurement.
{"material": "amorphous As₂₅Te₅₇Se₁₈", "nominal_atomic_percent": {"As": 25.0, "Se": 18.0, "Te": 57.0}, "how_its_cells_were_made": "A learned potential (a NEP) cooled 6 melts of about 100 atoms (starting temperature 1200 K) at 0.7 K/ps, under 0.3 GPa, and another, PET-MAD, annealed them. VASP, in r²SCAN+rVV10 without spin, then relaxed each glass's atoms and volume at 0 K. The melts were cooled under a load, which was chosen to bring six trial glasses near their measured densities. So fast a quench leaves more disorder than a real glass has, and the composition may really crystallise or unmix.", "cell": "Number 6 of 6. One cell's values scatter about the glass's.", "atoms_in_the_cell": {"As": 26, "Se": 18, "Te": 58}, "structure": {"method": "A learned potential's quench, last relaxed in r²SCAN+rVV10 by our DFT code.", "cubic_cell_side_angstrom": 14.953, "positions_angstrom": {"As": [[5.83, 9.2, 0.27], [9.37, 9.52, 2.58], [6.66, 6.23, 11.88], [6.97, 10.96, 5.38], [12.62, 4.17, 13.77], [4.62, 1.54, 1.81], [14.47, 7.87, 10.57], [13.76, 2.33, 1.99], [13.92, 13.41, 13.14], [14.89, 5.29, 13.59], [6.9, 14.55, 12.17], [2.49, 9.67, 1.77], [10.37, 13.63, 6.86], [13.61, 1.01, 7.11], [10.58, 12.65, 12.06], [4.33, 4.38, 4.42], [5.38, 12.5, 6.52], [7.81, 0.71, 4.45], [0.43, 12.31, 5.68], [11.81, 8.27, 7.15], [12.18, 0.39, 2.24], [0.98, 6.11, 2.65], [2.6, 11.94, 13.47], [10.16, 9.53, 0.22], [2.24, 9.77, 6.91], [7.87, 8.67, 7.74]], "Se": [[12.3, 4.07, 1.18], [12.71, 13.49, 11.03], [10.58, 0.51, 5.41], [11.71, 0.4, 14.84], [2.69, 11.35, 5.18], [1.13, 13.32, 12.1], [13.96, 13.67, 2.12], [9.15, 12.6, 10.11], [3.18, 6.4, 3.66], [0.54, 3.76, 11.87], [9.82, 9.48, 6.52], [7.47, 6.46, 6.8], [3.55, 4.27, 6.74], [14.32, 10.71, 4.21], [8.95, 8.04, 9.78], [11.04, 10.27, 11.94], [13.37, 7.71, 0.09], [8.47, 1.79, 2.25]], "Te": [[9.02, 4.65, 3.84], [0.84, 11.06, 0.26], [1.68, 14.12, 8.72], [6.14, 14.3, 14.7], [12.5, 3.36, 10.06], [7.83, 12.62, 3.46], [0.39, 4.74, 4.81], [4.68, 13.67, 11.15], [6.3, 2.12, 11.63], [4.92, 8.36, 9.13], [10.93, 1.12, 11.66], [4.41, 11.49, 1.81], [11.32, 2.32, 7.64], [12.14, 10.38, 8.64], [5.62, 5.27, 9.64], [7.35, 6.88, 4.22], [6.94, 4.52, 0.67], [3.61, 7.8, 0.21], [8.3, 11.32, 14.49], [5.24, 14.77, 3.69], [2.7, 2.65, 3.3], [11.35, 6.55, 13.99], [14.68, 10.36, 9.82], [4.15, 7.9, 6.52], [12.92, 13.41, 7.4], [13.27, 10.44, 13.18], [2.98, 10.01, 11.62], [14.85, 1.26, 9.44], [10.96, 6.55, 8.95], [2.2, 1.82, 13.65], [2.89, 0.15, 6.46], [13.86, 1.29, 13.69], [0.65, 14.34, 3.96], [13.35, 7.83, 2.7], [14.95, 8.76, 5.82], [5.01, 11.33, 8.87], [7.6, 7.23, 0.83], [1.51, 4.33, 0.64], [10.51, 11.72, 3.53], [0.8, 6.6, 8.65], [5.09, 4.9, 13.54], [3.65, 1.49, 10.92], [10.77, 7.46, 3.46], [13.58, 5.05, 7.91], [1.4, 7.9, 12.46], [7.6, 3.09, 5.66], [3.13, 4.49, 10.86], [6.99, 14.43, 7.25], [9.52, 0.1, 9.14], [6.49, 10.1, 12.81], [11.96, 11.37, 0.64], [9.11, 2.7, 13.21], [5.24, 9.63, 3.92], [2.74, 0.04, 0.73], [8.66, 14.6, 0.88], [13.06, 3.27, 4.35], [9.09, 5.09, 11.78], [4.7, 2.05, 7.33]]}}, "density": {"method": "The volume that VASP's r²SCAN+rVV10 gave after the learned potential's quench.", "known_error": "It was about 4% under the measured density in 32 chalcogenide glasses and films.", "g_per_cm3": 5.35}, "thermal_conductivity": {"method": "Calculated by the harmonic theory of Allen and Feldman, in r²SCAN+rVV10 without spin, by our plane-wave PAW DFT code. That relaxed the cell's atoms again at its volume, to 0.003 eV/Å, and found its force constants by perturbation theory, at 300 eV and Γ. They were interpolated to 4×4×4 wavevectors. The long-ranged forces of the Born charges are left out in this cell, where the filled and empty levels at that k-point, which may be a defect's, lie within 0.5 eV, and the levels there are smeared by 0.05 eV. A mode's diffusivity sums its couplings to the others by the heat flux, and we gave that sum's delta function a Gaussian's standard deviation of 0.28 meV, which is four spacings of the lower half of the modes. The modes have Bose–Einstein statistics, and the structure is frozen at every temperature. Anharmonicity, the long free paths of sound waves, any electrons' heat and a film's interfaces are left out.", "known_error": "It usually reads low, and it failed its check on changes. For about 35 chalcogenide glasses and films at room temperature, it gave a median of about 0.75 of the measured value, and 0.6 to 1.15 for eight in ten. Most bulk selenides read about 0.7, as did Ge₂Sb₂Te₅, the best-measured film, while one laboratory's films and two Te-rich glasses mostly read high. It followed the changes among bulk Ge–Ga–Se glasses, but among like tellurides it did worse than assuming none. Other temperatures are unchecked, and many such glasses soften or crystallise below 600 K.", "at_300_k_w_per_m_k": 0.137, "along_x_y_and_z_at_300_k_w_per_m_k": [0.138, 0.144, 0.128], "by_temperature_w_per_m_k": {"100 K": 0.129, "150 K": 0.134, "200 K": 0.135, "250 K": 0.136, "300 K": 0.137, "400 K": 0.137, "500 K": 0.137, "600 K": 0.138}}, "run_times": ["r²SCAN+rVV10 relaxation, perturbation theory and Allen–Feldman sums in our DFT code (102 atoms): 3,447 s on 16 vCPUs (AMD EPYC)."]}